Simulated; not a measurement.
{"formula": "C12H26Br2N2O2", "space_group": "P-1", "property": "band gap", "method": {"name": "HSE06, without phonons or spin–orbit coupling, but for the values that name the coupling", "program": "dft", "known_error": "In our tests on crystals of molecules or rare-gas atoms, HSE06's gap was 2 to 4.6 eV narrower than our G₀W₀'s and 3.8 narrower than one measured band gap, though 0.3 above one edge of absorption."}, "notes": ["Coordinates of k are in the reciprocal axes of the conventional cell."], "structure": {"cell": {"a": 5.937, "b": 7.132, "c": 10.068, "alpha": 105.3, "beta": 96.67, "gamma": 108.89}, "sites": [["C", "2i", 0.0139, 0.0318, 0.4344], ["C", "2i", 0.1356, 0.9102, 0.8438], ["C", "2i", 0.1158, 0.7599, 0.7004], ["C", "2i", 0.1815, 0.7924, 0.9462], ["C", "2i", 0.2935, 0.6375, 0.8702], ["C", "2i", 0.3118, 0.6718, 0.727], ["H", "2i", 0.0333, 0.1051, 0.6586], ["H", "2i", -0.0097, 0.2942, 0.0314], ["H", "2i", 0.0624, 0.3681, 0.3378], ["H", "2i", 0.027, 0.0512, 0.1491], ["H", "2i", 0.141, 0.7489, 0.4944], ["H", "2i", 0.1719, 0.4762, 0.8507], ["H", "2i", 0.1999, 0.1373, 0.4448], ["H", "2i", 0.2909, 0.0564, 0.8641], ["H", "2i", 0.2996, 0.9, 0.0471], ["H", "2i", 0.3318, 0.9722, 0.6163], ["H", "2i", 0.3951, 0.4347, 0.6337], ["H", "2i", 0.4705, 0.6588, 0.93], ["H", "2i", 0.4907, 0.7922, 0.7361], ["O", "2i", 0.2699, 0.4909, 0.612], ["N", "2i", 0.1545, 0.8595, 0.588], ["Br", "2i", 0.3594, 0.7216, 0.2933]], "relaxed_in": "r²SCAN+rVV10", "starting_structure": "a measured one from the Crystallography Open Database"}, "values": {"band_gap_eV": 6.4, "gap_type": "direct", "valence_top_at": "zone-boundary point k = (0.5, 0, −0.5)", "conduction_bottom_at": "zone-boundary point k = (0.5, 0, −0.5)", "least_direct_gap_eV": 6.4, "band_gap_with_spin_orbit_eV": 6.35}, "ground_state": {"method": "r²SCAN+rVV10", "program": "dft", "energy_above_hull_meV_per_atom": 114, "band_gap_eV": 5.49, "magnetic_order": "none"}, "notes_on_the_results": {"notes": ["The gap with spin–orbit coupling is HSE06's, less the 0.05 eV that the coupling takes from the gap in r²SCAN on this structure."]}, "run_times": {"this_property": ["HSE06 single point with band energies (44 atoms, 18 k-points, bands at 7 k-points): 25 s on 16 vCPUs (AMD EPYC).", "r²SCAN single point, 2 runs (44 atoms): 7 s (24 k-points) and 10 s (120 k-points) on 16 vCPUs (AMD EPYC).", "r²SCAN single point with band energies, 3 runs (44 atoms, 24 k-points): from 5 s (bands at 15 k-points) to 12 s (bands at 117 k-points) on 16 vCPUs (AMD EPYC), summing to 23 s.", "r²SCAN+SOC single point with band energies (44 atoms, 24 k-points, with a search for the band edges over many further k-points): 14 s on 16 vCPUs (AMD EPYC).", "Together these used 21 vCPU-minutes.", "Of these, the runs added for a study of the band edges with spin–orbit coupling (methods run: r²SCAN, r²SCAN+SOC) used 14 vCPU-minutes.", "A calculation may also rest on runs that weren't added for it."]}}